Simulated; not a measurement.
{"formula": "CuAuAl2O4", "space_group": "P-6m2", "property": "Pockels effect", "method": {"name": "r²SCAN perturbation theory for χ⁽²⁾, the Raman tensors, the Born charges and the vibrations at Γ, in a clamped cell at 0 K and at low optical frequency", "program": "The DFT code, with our own scripts for combining those by Veithen, Gonze and Ghosez's formula", "known_error": "In our tests on three crystals whose gaps in r²SCAN are under 1.5 eV, CdSe's r was 0.9 times the measured one, GaAs's 1.4 times, and CuCl's had the wrong sign."}, "notes": ["r is in Voigt's notation, with x along a and z along c. Symmetry gives the entries that aren't listed, and all change sign in the inverted crystal.", "Each largest value is over all polarisations of the light and directions of the field. The field's sense, which isn't given, is the one that makes r positive, and its parts' signs follow that.", "A field E changes the refractive index n by −n³rE/2.", "Copper's filled 3d levels lie too high in r²SCAN, which often makes the gap far too narrow, so the electrons' response may be several times too large.", "The values leave out spin–orbit coupling.", "The remaining notes are on the crystal's structure and ground state.", "r²SCAN binds monovalent Cu in oxides too weakly against divalent Cu and the metal, by about 0.1 eV for each Cu atom in our test against measurement. So it makes Cu₂O unstable against CuO and Cu, though the real one is stable.", "r²SCAN puts Cu's and Ag's filled d levels too high, so such a compound's gap is typically 0.8 to 1.5 eV too narrow, and can close."], "structure": {"cell": {"a": 2.875, "c": 11.766}, "sites": [["Cu", "1a", 0, 0, 0], ["Au", "1d", "1/3", "2/3", 0.5], ["Al", "2i", "2/3", "1/3", 0.2394], ["O", "2g", 0, 0, 0.158], ["O", "2h", "1/3", "2/3", 0.3198]], "relaxed_in": "r²SCAN", "starting_structure": "a calculated one from the Open Quantum Materials Database"}, "values": {"largest_r_pm_per_V": 0.02, "largest_n3r_pm_per_V": 0.36, "largest_n3r_over_the_permittivity_along_the_field_pm_per_V": 0.03, "of_the_largest_r": {"light_polarised": "along a", "field": "at θ = 90° from z and φ = 90° from x", "electrons_part_pm_per_V": 0.01, "ions_part_pm_per_V": 0.01, "clamped_permittivity_along_the_field": 11.8, "vibrations_that_give_most": [{"frequency_cm-1": 435, "part_pm_per_V": -0.03, "kinetic_energy": "99% on O"}, {"frequency_cm-1": 78, "part_pm_per_V": 0.02, "kinetic_energy": "45% on Au and 38% on Cu"}, {"frequency_cm-1": 497, "part_pm_per_V": 0.01, "kinetic_energy": "52% on O and 48% on Al"}]}, "r_pm_per_V": {"r22": -0.02}, "electrons_parts_pm_per_V": {"r22": -0.01}, "ions_parts_pm_per_V": {"r22": -0.01}, "refractive_indices_for_light_polarised": {"across c": 2.715, "along c": 2.192}}, "ground_state": {"method": "r²SCAN", "program": "dft", "energy_above_hull_meV_per_atom": 77, "magnetic_order": "none"}, "notes_on_the_results": {"notes": ["The electrons' response keeps r²SCAN's own gap, which is about 1.4 eV on its k-mesh, though a mesh can miss the band edges. The cell is clamped, as above its acoustic resonances, so the part that a piezoelectric strain adds is left out.", "The product n³r is largest for about the same light and field as r.", "The ratio of n³r to the clamped permittivity along the field is largest for about the same light and field as r."]}, "run_times": {"this_property": ["r²SCAN DFPT Raman tensors and χ⁽²⁾ with their ground state (8 atoms, 128 k-points, 676-point k-mesh for the density and further k-points of its own for the field's response): 74 s on 16 vCPUs (AMD EPYC).", "r²SCAN DFPT Γ-point phonons, permittivity and Born charges with their ground state (8 atoms, 300 k-points, further k-points of its own for the field's response): 49 s on 16 vCPUs (Intel Xeon).", "Together these used 33 vCPU-minutes."]}}